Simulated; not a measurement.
{"material": "amorphous Sb₁₈Se₅₁Te₃₁", "nominal_atomic_percent": {"Sb": 18.0, "Se": 51.0, "Te": 31.0}, "how_its_cells_were_made": "A learned potential (a NEP) cooled 6 melts of about 100 atoms (starting temperature 1200 K) at 0.7 K/ps, under 0.3 GPa, and another, PET-MAD, annealed them. VASP, in r²SCAN+rVV10 without spin, then relaxed each glass's atoms and volume at 0 K. The melts were cooled under a load, which was chosen to bring six trial glasses near their measured densities. So fast a quench leaves more disorder than a real glass has, and the composition may really crystallise or unmix.", "cell": "Number 1 of 6. One cell's values scatter about the glass's.", "atoms_in_the_cell": {"Sb": 18, "Se": 51, "Te": 31}, "structure": {"method": "A learned potential's quench, last relaxed in r²SCAN+rVV10 by our DFT code.", "cubic_cell_side_angstrom": 14.696, "positions_angstrom": {"Sb": [[12.26, 4.91, 6.38], [12.76, 10.19, 5.98], [13.73, 4.21, 3.14], [1.01, 14.37, 11.77], [10.91, 7.86, 8.63], [3.5, 3.59, 14.43], [13.27, 13.6, 8.34], [0.09, 10.57, 10.37], [0.33, 5.77, 9.98], [4.13, 6.13, 11.11], [6.54, 2.75, 11.59], [14.31, 2.68, 7.48], [6.28, 8.6, 7.21], [13.45, 2.95, 11.02], [7.04, 10.1, 2.53], [14.31, 5.05, 13.93], [9.45, 2.96, 9.21], [8.28, 13.79, 0.81]], "Se": [[4.34, 6.91, 6.57], [5.42, 4.88, 13.14], [13.19, 12.44, 11.16], [10.12, 12.1, 1.55], [9.48, 9.67, 5.48], [4.83, 9.53, 3.83], [12.91, 10.54, 14.33], [2.47, 11.58, 10.92], [3.09, 3.16, 5.33], [5.06, 9.46, 9.37], [1.97, 7.81, 9.65], [2.35, 5.89, 0.69], [5.09, 8.53, 0.26], [4.77, 4.13, 9.21], [13.15, 7.88, 7.31], [6.23, 1.4, 6.01], [3.52, 0.08, 2.79], [0.23, 11.59, 7.94], [0.05, 7.42, 12.81], [7.61, 7.44, 4.64], [11.56, 1.51, 9.98], [10.49, 6.02, 4.75], [0.45, 10.0, 4.81], [2.15, 4.47, 11.4], [10.02, 12.1, 8.76], [13.51, 14.16, 5.69], [14.48, 11.0, 1.36], [12.89, 5.87, 1.25], [0.53, 0.59, 8.88], [8.66, 4.25, 11.34], [3.15, 1.13, 11.15], [0.58, 2.82, 1.56], [11.93, 8.21, 11.03], [8.22, 11.41, 4.54], [12.09, 4.48, 12.56], [1.87, 13.69, 14.18], [10.95, 2.6, 6.1], [1.27, 4.58, 7.82], [11.66, 1.19, 2.25], [0.59, 5.93, 4.31], [7.39, 1.94, 13.95], [4.85, 3.2, 1.92], [3.31, 13.78, 6.32], [7.11, 8.35, 11.83], [9.09, 7.01, 1.79], [8.07, 0.72, 9.98], [11.37, 5.28, 8.86], [10.57, 0.98, 0.17], [7.63, 6.8, 8.65], [14.13, 1.41, 12.95], [6.12, 12.36, 1.66]], "Te": [[9.49, 13.89, 7.0], [5.2, 0.68, 14.4], [8.86, 9.21, 13.46], [6.74, 4.64, 7.68], [9.66, 14.27, 11.73], [7.79, 10.87, 9.47], [11.55, 9.08, 3.72], [0.89, 1.88, 5.11], [9.37, 3.71, 4.38], [11.75, 12.95, 14.43], [2.26, 8.22, 7.13], [6.4, 5.34, 4.07], [2.91, 4.86, 3.4], [14.07, 0.54, 1.92], [14.45, 8.75, 2.69], [2.62, 7.72, 13.55], [7.82, 0.9, 3.13], [6.11, 13.06, 8.69], [10.22, 6.92, 14.2], [2.24, 11.23, 13.46], [7.77, 12.51, 12.66], [5.03, 14.2, 11.84], [7.4, 5.0, 1.53], [5.64, 14.22, 4.28], [2.15, 12.78, 3.58], [10.99, 10.47, 11.76], [5.23, 9.93, 12.89], [4.09, 11.42, 7.7], [4.36, 0.88, 7.81], [11.18, 13.29, 4.95], [3.15, 10.53, 2.22]]}}, "density": {"method": "The volume that VASP's r²SCAN+rVV10 gave after the learned potential's quench.", "known_error": "It was about 4% under the measured density in 32 chalcogenide glasses and films.", "g_per_cm3": 5.32}, "thermal_conductivity": {"method": "Calculated by the harmonic theory of Allen and Feldman, in r²SCAN+rVV10 without spin, by our plane-wave PAW DFT code. That relaxed the cell's atoms again at its volume, to 0.003 eV/Å, and found its force constants by perturbation theory, at 300 eV and Γ. They were interpolated to 4×4×4 wavevectors. The long-ranged forces of the Born charges are left out in this cell, where the filled and empty levels at that k-point, which may be a defect's, lie within 0.5 eV, and the levels there are smeared by 0.05 eV. A mode's diffusivity sums its couplings to the others by the heat flux, and we gave that sum's delta function a Gaussian's standard deviation of 0.29 meV, which is four spacings of the lower half of the modes. The modes have Bose–Einstein statistics, and the structure is frozen at every temperature. Anharmonicity, the long free paths of sound waves, any electrons' heat and a film's interfaces are left out.", "known_error": "It usually reads low, and it failed its check on changes. For about 35 chalcogenide glasses and films at room temperature, it gave a median of about 0.75 of the measured value, and 0.6 to 1.15 for eight in ten. Most bulk selenides read about 0.7, as did Ge₂Sb₂Te₅, the best-measured film, while one laboratory's films and two Te-rich glasses mostly read high. It followed the changes among bulk Ge–Ga–Se glasses, but among like tellurides it did worse than assuming none. Other temperatures are unchecked, and many such glasses soften or crystallise below 600 K.", "at_300_k_w_per_m_k": 0.152, "along_x_y_and_z_at_300_k_w_per_m_k": [0.155, 0.14, 0.162], "by_temperature_w_per_m_k": {"100 K": 0.141, "150 K": 0.148, "200 K": 0.15, "250 K": 0.152, "300 K": 0.152, "400 K": 0.153, "500 K": 0.153, "600 K": 0.153}}, "run_times": ["r²SCAN+rVV10 relaxation, perturbation theory and Allen–Feldman sums in our DFT code (100 atoms): 1,247 s on 16 vCPUs (AMD EPYC)."]}